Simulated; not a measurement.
{"formula": "RbHSO4", "space_group": "P2_1/c", "property": "infrared spectrum", "method": {"name": "r²SCAN, from the harmonic vibrations at Γ and the Born charges", "program": "dft", "known_error": "In our tests of r²SCAN on 200 measured infrared and Raman lines of 41 crystals, half of the frequencies were within 1.6% and nine in ten within 7%, soft ones worst, but no intensity was compared with a measurement."}, "notes": ["By symmetry, the optical modes are 21Ag + 21Bg, seen in Raman spectra alone; and 20Au + 19Bu, seen in infrared spectra alone.", "Only a few kinds of bond are examined in naming a mode's motion, so it may also stretch others.", "The lines are at their harmonic, transverse frequencies. Stability away from Γ wasn't calculated. Intensities are areas, averaged over directions and for a mole of the formula as it's written. A relative one has the largest as 100, and is null where symmetry forbids the line. Brackets give the direction of the field that is absorbed. Only the main shares of the kinetic energy are given.", "Harmonic stretches of bonds to H lie several per cent above the real ones.", "The remaining notes are on the crystal's structure and ground state.", "The gap in r²SCAN is typically 20 to 30% too narrow, by our tests."], "structure": {"cell": {"a": 7.435, "b": 7.801, "c": 7.492, "beta": 108.77}, "sites": [["Rb", "4e", 0.201, 0.1256, 0.1968], ["H", "4e", 0.3836, 0.6971, 0.932], ["S", "4e", 0.2505, 0.6242, 0.2077], ["O", "4e", 0.097, 0.7532, 0.6334], ["O", "4e", 0.2028, 0.0126, 0.816], ["O", "4e", 0.3302, 0.559, 0.0649], ["O", "4e", 0.4245, 0.7278, 0.3428]], "relaxed_in": "r²SCAN", "starting_structure": "a calculated one from the Materials Cloud three-dimensional crystals database, as copied in the data set Massive Atomic Diversity"}, "values": {"infrared_active_lines": 39, "strongest_line_cm-1": 2906, "its_intensity_km_per_mol": 2036, "total_intensity_km_per_mol": 5674, "highest_polar_longitudinal_frequency_cm-1": 3021, "lines": [{"frequency_cm-1": 46, "symmetry": "Ag", "relative_intensity": null, "raman_active": true, "kinetic_energy": "O 68%, Rb 24%"}, {"frequency_cm-1": 50, "symmetry": "Bg", "relative_intensity": null, "raman_active": true, "kinetic_energy": "O 79%", "motion": "turns HSO₄ groups"}, {"frequency_cm-1": 55, "symmetry": "Bg", "relative_intensity": null, "raman_active": true, "kinetic_energy": "Rb 52%, O 33%, S 15%"}, {"frequency_cm-1": 57, "symmetry": "Ag", "relative_intensity": null, "raman_active": true, "kinetic_energy": "Rb 51%, O 39%"}, {"frequency_cm-1": 59, "symmetry": "Ag", "relative_intensity": null, "raman_active": true, "kinetic_energy": "Rb 61%, O 28%"}, {"frequency_cm-1": 62, "symmetry": "Au (∥ b)", "relative_intensity": 0, "raman_active": false, "kinetic_energy": "Rb 61%, O 29%"}, {"frequency_cm-1": 65, "symmetry": "Bg", "relative_intensity": null, "raman_active": true, "kinetic_energy": "Rb 83%, O 15%"}, {"frequency_cm-1": 66, "symmetry": "Bu (⊥ b)", "relative_intensity": 0, "raman_active": false, "kinetic_energy": "Rb 82%"}, {"frequency_cm-1": 68, "symmetry": "Ag", "relative_intensity": null, "raman_active": true, "kinetic_energy": "Rb 83%, O 15%"}, {"frequency_cm-1": 69, "symmetry": "Au (∥ b)", "relative_intensity": 0, "raman_active": false, "kinetic_energy": "O 52%, Rb 40%"}, {"frequency_cm-1": 73, "symmetry": "Bu (⊥ b)", "relative_intensity": 0, "raman_active": false, "kinetic_energy": "O 91%", "motion": "turns HSO₄ groups"}, {"frequency_cm-1": 74, "symmetry": "Au (∥ b)", "relative_intensity": 0, "raman_active": false, "kinetic_energy": "Rb 52%, O 41%"}, {"frequency_cm-1": 76, "symmetry": "Bg", "relative_intensity": null, "raman_active": true, "kinetic_energy": "Rb 53%, O 39%"}, {"frequency_cm-1": 78, "symmetry": "Ag", "relative_intensity": null, "raman_active": true, "kinetic_energy": "O 51%, Rb 29%, S 20%", "motion": "shifts HSO₄ groups"}, {"frequency_cm-1": 85, "symmetry": "Au (∥ b)", "relative_intensity": 0, "raman_active": false, "kinetic_energy": "Rb 49%, O 48%"}, {"frequency_cm-1": 86, "symmetry": "Bg", "relative_intensity": null, "raman_active": true, "kinetic_energy": "O 49%, Rb 42%"}, {"frequency_cm-1": 89, "symmetry": "Bu (⊥ b)", "relative_intensity": 1, "raman_active": false, "kinetic_energy": "Rb 48%, O 38%"}, {"frequency_cm-1": 98, "symmetry": "Au (∥ b)", "relative_intensity": 0, "raman_active": false, "kinetic_energy": "O 60%, Rb 21%, S 19%", "motion": "shifts HSO₄ groups"}, {"frequency_cm-1": 100, "symmetry": "Bu (⊥ b)", "relative_intensity": 2, "raman_active": false, "kinetic_energy": "Rb 46%, O 41%"}, {"frequency_cm-1": 103, "symmetry": "Bg", "relative_intensity": null, "raman_active": true, "kinetic_energy": "O 49%, Rb 30%, S 21%", "motion": "shifts HSO₄ groups"}, {"frequency_cm-1": 105, "symmetry": "Au (∥ b)", "relative_intensity": 1, "raman_active": false, "kinetic_energy": "O 69%, Rb 20%"}, {"frequency_cm-1": 106, "symmetry": "Ag", "relative_intensity": null, "raman_active": true, "kinetic_energy": "O 49%, Rb 28%, S 23%", "motion": "shifts HSO₄ groups"}, {"frequency_cm-1": 108, "symmetry": "Bg", "relative_intensity": null, "raman_active": true, "kinetic_energy": "O 74%"}, {"frequency_cm-1": 112, "symmetry": "Ag", "relative_intensity": null, "raman_active": true, "kinetic_energy": "O 59%, S 26%", "motion": "shifts HSO₄ groups"}, {"frequency_cm-1": 113, "symmetry": "Bu (⊥ b)", "relative_intensity": 0, "raman_active": false, "kinetic_energy": "O 65%, S 18%, Rb 17%"}, {"frequency_cm-1": 124, "symmetry": "Bg", "relative_intensity": null, "raman_active": true, "kinetic_energy": "O 78%", "motion": "turns HSO₄ groups"}, {"frequency_cm-1": 127, "symmetry": "Au (∥ b)", "relative_intensity": 0, "raman_active": false, "kinetic_energy": "O 83%", "motion": "turns HSO₄ groups"}, {"frequency_cm-1": 127, "symmetry": "Ag", "relative_intensity": null, "raman_active": true, "kinetic_energy": "O 92%", "motion": "turns HSO₄ groups"}, {"frequency_cm-1": 134, "symmetry": "Bu (⊥ b)", "relative_intensity": 0, "raman_active": false, "kinetic_energy": "O 84%", "motion": "turns HSO₄ groups"}, {"frequency_cm-1": 191, "symmetry": "Ag", "relative_intensity": null, "raman_active": true, "kinetic_energy": "O 89%", "motion": "turns HSO₄ groups"}, {"frequency_cm-1": 197, "symmetry": "Bu (⊥ b)", "relative_intensity": 4, "raman_active": false, "kinetic_energy": "O 87%", "motion": "turns HSO₄ groups"}, {"frequency_cm-1": 198, "symmetry": "Bg", "relative_intensity": null, "raman_active": true, "kinetic_energy": "O 80%, S 17%", "motion": "shifts HSO₄ groups"}, {"frequency_cm-1": 201, "symmetry": "Au (∥ b)", "relative_intensity": 0, "raman_active": false, "kinetic_energy": "O 81%, S 15%"}, {"frequency_cm-1": 407, "symmetry": "Bu (⊥ b)", "relative_intensity": 0, "raman_active": false, "kinetic_energy": "O 98%", "motion": "bends HSO₄ groups"}, {"frequency_cm-1": 409, "symmetry": "Ag", "relative_intensity": null, "raman_active": true, "kinetic_energy": "O 98%", "motion": "bends HSO₄ groups"}, {"frequency_cm-1": 413, "symmetry": "Bg", "relative_intensity": null, "raman_active": true, "kinetic_energy": "O 98%", "motion": "bends HSO₄ groups"}, {"frequency_cm-1": 416, "symmetry": "Au (∥ b)", "relative_intensity": 0, "raman_active": false, "kinetic_energy": "O 98%", "motion": "bends HSO₄ groups"}, {"frequency_cm-1": 427, "symmetry": "Ag", "relative_intensity": null, "raman_active": true, "kinetic_energy": "O 95%", "motion": "bends HSO₄ groups"}, {"frequency_cm-1": 429, "symmetry": "Bu (⊥ b)", "relative_intensity": 0, "raman_active": false, "kinetic_energy": "O 94%", "motion": "bends HSO₄ groups"}, {"frequency_cm-1": 463, "symmetry": "Bg", "relative_intensity": null, "raman_active": true, "kinetic_energy": "O 95%", "motion": "bends HSO₄ groups"}, {"frequency_cm-1": 465, "symmetry": "Au (∥ b)", "relative_intensity": 0, "raman_active": false, "kinetic_energy": "O 95%", "motion": "bends HSO₄ groups"}, {"frequency_cm-1": 563, "symmetry": "Bu (⊥ b)", "relative_intensity": 5, "raman_active": false, "kinetic_energy": "O 77%, S 22%", "motion": "bends HSO₄ groups"}, {"frequency_cm-1": 564, "symmetry": "Au (∥ b)", "relative_intensity": 0, "raman_active": false, "kinetic_energy": "O 78%, S 20%", "motion": "bends HSO₄ groups"}, {"frequency_cm-1": 567, "symmetry": "Ag", "relative_intensity": null, "raman_active": true, "kinetic_energy": "O 78%, S 21%", "motion": "bends HSO₄ groups"}, {"frequency_cm-1": 571, "symmetry": "Bg", "relative_intensity": null, "raman_active": true, "kinetic_energy": "O 77%, S 20%", "motion": "bends HSO₄ groups"}, {"frequency_cm-1": 576, "symmetry": "Au (∥ b)", "relative_intensity": 0, "raman_active": false, "kinetic_energy": "O 74%, S 24%", "motion": "bends HSO₄ groups"}, {"frequency_cm-1": 579, "symmetry": "Bg", "relative_intensity": null, "raman_active": true, "kinetic_energy": "O 76%, S 23%", "motion": "bends HSO₄ groups"}, {"frequency_cm-1": 583, "symmetry": "Bu (⊥ b)", "relative_intensity": 1, "raman_active": false, "kinetic_energy": "O 79%, S 19%", "motion": "bends HSO₄ groups"}, {"frequency_cm-1": 585, "symmetry": "Ag", "relative_intensity": null, "raman_active": true, "kinetic_energy": "O 80%, S 17%", "motion": "bends HSO₄ groups"}, {"frequency_cm-1": 594, "symmetry": "Au (∥ b)", "relative_intensity": 4, "raman_active": false, "kinetic_energy": "O 77%, S 22%", "motion": "bends HSO₄ groups"}, {"frequency_cm-1": 595, "symmetry": "Ag", "relative_intensity": null, "raman_active": true, "kinetic_energy": "O 75%, S 21%", "motion": "bends HSO₄ groups"}, {"frequency_cm-1": 597, "symmetry": "Bg", "relative_intensity": null, "raman_active": true, "kinetic_energy": "O 78%, S 20%", "motion": "bends HSO₄ groups"}, {"frequency_cm-1": 598, "symmetry": "Bu (⊥ b)", "relative_intensity": 0, "raman_active": false, "kinetic_energy": "O 77%, S 19%", "motion": "bends HSO₄ groups"}, {"frequency_cm-1": 843, "symmetry": "Au (∥ b)", "relative_intensity": 2, "raman_active": false, "kinetic_energy": "O 70%, S 28%", "motion": "stretches S–O"}, {"frequency_cm-1": 848, "symmetry": "Ag", "relative_intensity": null, "raman_active": true, "kinetic_energy": "O 63%, S 32%", "motion": "stretches S–O"}, {"frequency_cm-1": 850, "symmetry": "Bg", "relative_intensity": null, "raman_active": true, "kinetic_energy": "O 68%, S 27%", "motion": "stretches S–O"}, {"frequency_cm-1": 855, "symmetry": "Bu (⊥ b)", "relative_intensity": 11, "raman_active": false, "kinetic_energy": "O 66%, S 30%", "motion": "stretches S–O"}, {"frequency_cm-1": 890, "symmetry": "Au (∥ b)", "relative_intensity": 4, "raman_active": false, "kinetic_energy": "H 95%", "motion": "bends HSO₄ groups"}, {"frequency_cm-1": 891, "symmetry": "Bg", "relative_intensity": null, "raman_active": true, "kinetic_energy": "H 91%", "motion": "bends HSO₄ groups"}, {"frequency_cm-1": 901, "symmetry": "Ag", "relative_intensity": null, "raman_active": true, "kinetic_energy": "H 86%", "motion": "bends HSO₄ groups"}, {"frequency_cm-1": 903, "symmetry": "Bu (⊥ b)", "relative_intensity": 2, "raman_active": false, "kinetic_energy": "H 89%", "motion": "bends HSO₄ groups"}, {"frequency_cm-1": 1027, "symmetry": "Ag", "relative_intensity": null, "raman_active": true, "kinetic_energy": "O 83%", "motion": "stretches S–O"}, {"frequency_cm-1": 1028, "symmetry": "Bu (⊥ b)", "relative_intensity": 18, "raman_active": false, "kinetic_energy": "O 83%", "motion": "stretches S–O symmetrically"}, {"frequency_cm-1": 1061, "symmetry": "Au (∥ b)", "relative_intensity": 3, "raman_active": false, "kinetic_energy": "O 83%, S 17%", "motion": "stretches S–O symmetrically"}, {"frequency_cm-1": 1070, "symmetry": "Bg", "relative_intensity": null, "raman_active": true, "kinetic_energy": "O 81%, S 19%", "motion": "stretches S–O symmetrically"}, {"frequency_cm-1": 1180, "symmetry": "Au (∥ b)", "relative_intensity": 1, "raman_active": false, "kinetic_energy": "O 56%, S 38%", "motion": "stretches S–O antisymmetrically"}, {"frequency_cm-1": 1184, "symmetry": "Bu (⊥ b)", "relative_intensity": 31, "raman_active": false, "kinetic_energy": "O 55%, S 39%", "motion": "stretches S–O antisymmetrically"}, {"frequency_cm-1": 1191, "symmetry": "Bg", "relative_intensity": null, "raman_active": true, "kinetic_energy": "O 56%, S 42%", "motion": "stretches S–O antisymmetrically"}, {"frequency_cm-1": 1191, "symmetry": "Ag", "relative_intensity": null, "raman_active": true, "kinetic_energy": "O 52%, S 35%", "motion": "stretches S–O antisymmetrically"}, {"frequency_cm-1": 1229, "symmetry": "Ag", "relative_intensity": null, "raman_active": true, "kinetic_energy": "O 55%, S 45%", "motion": "stretches S–O antisymmetrically"}, {"frequency_cm-1": 1241, "symmetry": "Au (∥ b)", "relative_intensity": 24, "raman_active": false, "kinetic_energy": "O 55%, S 45%", "motion": "stretches S–O antisymmetrically"}, {"frequency_cm-1": 1255, "symmetry": "Bu (⊥ b)", "relative_intensity": 9, "raman_active": false, "kinetic_energy": "O 54%, S 43%", "motion": "stretches S–O antisymmetrically"}, {"frequency_cm-1": 1261, "symmetry": "Bg", "relative_intensity": null, "raman_active": true, "kinetic_energy": "O 54%, S 45%", "motion": "stretches S–O antisymmetrically"}, {"frequency_cm-1": 1322, "symmetry": "Bg", "relative_intensity": null, "raman_active": true, "kinetic_energy": "H 91%", "motion": "bends HSO₄ groups"}, {"frequency_cm-1": 1328, "symmetry": "Au (∥ b)", "relative_intensity": 0, "raman_active": false, "kinetic_energy": "H 86%", "motion": "bends HSO₄ groups"}, {"frequency_cm-1": 1328, "symmetry": "Bu (⊥ b)", "relative_intensity": 10, "raman_active": false, "kinetic_energy": "H 82%", "motion": "bends HSO₄ groups"}, {"frequency_cm-1": 1345, "symmetry": "Ag", "relative_intensity": null, "raman_active": true, "kinetic_energy": "H 78%", "motion": "bends HSO₄ groups"}, {"frequency_cm-1": 2903, "symmetry": "Ag", "relative_intensity": null, "raman_active": true, "kinetic_energy": "H 93%", "motion": "stretches O–H"}, {"frequency_cm-1": 2906, "symmetry": "Bu (⊥ b)", "relative_intensity": 100, "raman_active": false, "kinetic_energy": "H 93%", "motion": "stretches O–H"}, {"frequency_cm-1": 2988, "symmetry": "Bg", "relative_intensity": null, "raman_active": true, "kinetic_energy": "H 93%", "motion": "stretches O–H"}, {"frequency_cm-1": 2989, "symmetry": "Au (∥ b)", "relative_intensity": 41, "raman_active": false, "kinetic_energy": "H 93%", "motion": "stretches O–H"}]}, "ground_state": {"method": "r²SCAN", "program": "dft", "energy_above_hull_meV_per_atom": 0, "magnetic_order": "none"}, "notes_on_the_results": {"notes": ["The Born charges, as means over directions and each element's atoms, are 1.28 for Rb, 0.78 for H, 3.24 for S and −1.33 for O. A line's dipole needn't follow from the mean Born charges, since their principal values run from 0.27 to 1.73 for H and from −2.38 to −0.71 for O."]}, "run_times": {"this_property": ["r²SCAN DFPT Γ-point phonons, permittivity and Born charges with their ground state (28 atoms, 3×3×3 k-mesh, further k-points of its own for the field's response): 53 s on 16 vCPUs (Intel Xeon)."]}}